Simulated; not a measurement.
{"material": "amorphous SiO₂/largely crystalline HfO₂ with an oxide layer of 50% Mg and 50% Sr, at 10.9×10¹⁴ cations/cm²", "family": "thinner and thicker dipole layers between amorphous silica and largely crystalline hafnia", "design": {"dopant": "Mg", "codopant": "Sr", "share": 50, "cations": 12}, "added_cations_1e14_per_cm2": {"Mg": 5.44, "Sr": 5.44}, "method": "Learned potentials made this structure. NEP89 quenched the two films, and PET-MAD relaxed them, and then, with every mass set to 25 u, melted the middle of the stack at 5000 K, held it at 3200 K for 4.5 ps, cooled it to 1400 K in 9 ps and then to 100 K, and relaxed it. r²SCAN at 500 eV (PAW, Γ point, dipole correction) then relaxed it for up to 12 steps, towards 0.12 eV/Å. Atoms tagged 0 stayed where the potentials put them, and those tagged 2 moved as one body. The undoped stacks' and crystalline oxides' values were calculated beforehand in the DFT code, with the same PAW files. A threshold shift is the vacuum step of a blank, which is the same stack with a layer of HfO₂, less this stack's. The blank's layer has as many cations as this one. What HSE06 adds to the blank is taken from a blank with eight. No cell was tested for whether bonds still join the silica to the hafnia.", "check_against_measurements": "At this dose the method failed its check. With La, Al and Y, mean shifts from the blank were 0.37 V off, where predicting no shift gives 0.29, though the three came out in the measured order. From the stack with no layer, which wasn't the check's zero, they were 0.20 V off. The measured values were interpolated or scaled from other doses, and the other elements and quantities are unchecked at this one. Measured with Mg alone, in other stacks: −0.2 V (Ritzenthaler et al., ICICDT 2015) and −0.5 V (Sato et al., VLSI Symposium 2008), both at unknown doses. Measured with Sr alone, in other stacks: the most negative of five caps of unknown dose (Kirsch et al., Applied Physics Letters, 2008), whose shifts were 0.25 to 0.6 V in size (Sivasubramani et al., VLSI Symposium 2007).", "limits": "There is no silicon channel, gate metal or fixed charge, and the layer was put at the interface by hand. The potentials have no explicit long-range electrostatics. PET-MAD's energies favour large dipoles more than r²SCAN's do, so it probably exaggerates differences between layers. The slab's free faces can set its gap. The melt's height is fixed by an assumed volume for each oxide, which the added thickness mostly repeats.", "note": "This is one small glass. Its step scatters from glass to glass by 0.6 to 1.2 V, depending on the layer, so only the mean of many is a prediction. A state's shares are as the DFT code divides it among the atoms, and another division would give other shares.", "zero_of_the_shifts": "The blank only adds HfO₂ to HfO₂, which should shift nothing, yet its vacuum step lies 0.41 ± 0.05 V from that of the stack with no layer, for an unknown cause. So the zero of these shifts is unsure by about that much, and those from the blank were mostly more negative than the measured ones.", "threshold_shift_of_all_cells_V": {"mean": -1.234, "standard_error": 0.091, "cells": 128, "mean_from_the_stack_with_no_layer": -0.824}, "r2SCAN": {"vacuum_step_hafnia_less_silica_eV": -0.926, "slab_gap_eV": 3.846, "highest_filled_state_shares": {"O": 0.95, "Si": 0.02, "Hf": 0.0, "Sr": 0.0, "Mg": 0.02}, "lowest_empty_state_shares": {"O": 0.41, "Si": 0.0, "Hf": 0.59, "Sr": 0.0, "Mg": 0.0}, "threshold_shift_V": -0.76, "largest_force_left_eV_per_angstrom": 0.052, "dopants": {"Mg": {"effective_coordination_number": 4.35, "oxygen_bond_angstrom": 2.011, "share_of_its_oxygens_on_Si": 0.8, "share_of_its_oxygens_on_Hf": 0.25}, "Sr": {"effective_coordination_number": 5.59, "oxygen_bond_angstrom": 2.564, "share_of_its_oxygens_on_Si": 0.55, "share_of_its_oxygens_on_Hf": 0.58}}, "Si_O_Si_bridges": 40, "oxygens_on_one_Si": 17, "O_O_bonds": 0}, "structure_from_the_learned_potentials": {"cell_angstrom": [10.5, 10.5, 30.0], "elements": "O O O O O Si O Si O O O O Si O Si O Si O Si O O O O Si O Si Si Si O Si O O O Si O Si Si O Si Si O O Si O O Si O Si O O O O O O O Si Si O O O O Si O O O O O O Si O O Si O Hf O O O O Hf Hf O O Hf O O Hf O O Hf O Hf O O O O O Hf O Hf O O O O O O O Hf O O O Hf Hf Hf O O Hf O Hf Hf O O O Hf Hf Hf O O O O O O Hf Hf Hf O O Hf O O O O O O Hf O Sr O Sr O O O O O Mg Mg O Sr Mg Sr Sr O O Mg Mg O O Mg Sr", "tags": "000101110101011001100000000101101110000000101101110011000101111110111101122221211211221121212222121122221221211221121212221111222112111211111212111111111111111111111111", "positions_angstrom": [[1.98, 3.914, 8.213], [7.871, 2.614, 8.331], [5.545, 5.747, 6.835], [4.722, 7.478, 10.452], [4.013, 0.08, 6.254], [0.397, 2.212, 13.684], [3.03, 3.226, 10.677], [1.97, 4.047, 11.608], [9.98, 6.447, 5.453], [0.203, 8.957, 11.838], [4.756, 4.007, 8.602], [10.384, 7.167, 13.773], [0.583, 4.335, 8.942], [6.959, 8.896, 10.814], [3.368, 8.152, 11.065], [0.914, 9.46, 9.192], [7.845, 2.907, 6.716], [1.047, 2.858, 12.295], [4.104, 0.156, 9.389], [8.814, 4.104, 6.194], [8.344, 1.584, 5.88], [6.611, 7.559, 8.512], [1.002, 4.284, 5.799], [5.262, 9.753, 6.871], [1.362, 9.98, 6.678], [8.335, 0.04, 6.402], [10.143, 5.045, 6.293], [8.394, 1.422, 12.338], [5.351, 8.254, 6.247], [6.907, 9.088, 12.548], [9.884, 1.11, 12.996], [2.798, 0.661, 8.506], [6.9, 6.186, 10.608], [9.695, 7.938, 12.569], [1.59, 1.367, 14.411], [9.176, 7.733, 6.091], [5.084, 4.227, 7.033], [10.095, 8.07, 7.388], [2.203, 3.553, 6.625], [0.196, 9.522, 7.744], [6.27, 3.27, 6.465], [4.989, 9.603, 8.458], [2.076, 0.13, 15.43], [9.394, 0.018, 7.658], [8.77, 1.772, 10.763], [4.59, 3.225, 10.074], [2.123, 1.965, 6.32], [3.37, 5.231, 14.374], [6.202, 7.59, 12.754], [5.459, 3.788, 11.287], [6.756, 10.362, 6.742], [8.835, 9.25, 5.474], [3.515, 3.96, 15.438], [1.901, 0.812, 16.927], [10.26, 2.956, 9.115], [2.582, 0.539, 6.907], [6.294, 7.138, 6.964], [3.495, 9.838, 10.662], [7.734, 7.048, 6.284], [3.232, 8.186, 12.684], [8.623, 4.4, 10.304], [8.279, 5.647, 11.28], [7.92, 5.268, 12.778], [2.641, 4.814, 12.875], [4.829, 1.558, 9.863], [10.331, 5.324, 7.896], [7.357, 0.242, 12.208], [1.0, 4.803, 10.479], [8.743, 2.93, 9.657], [1.15, 9.29, 15.294], [3.7, 4.014, 6.216], [6.286, 7.626, 10.102], [0.311, 2.018, 18.723], [1.78, 7.275, 23.019], [5.277, 0.592, 24.547], [0.029, 0.906, 22.721], [5.276, 3.399, 24.485], [1.784, 2.067, 20.836], [8.78, 2.025, 23.014], [5.395, 3.437, 16.526], [3.655, 0.052, 20.091], [1.777, 0.593, 24.542], [3.387, 3.545, 20.438], [8.67, 2.63, 20.656], [5.281, 8.652, 24.493], [5.28, 7.276, 23.024], [8.41, 8.688, 13.205], [7.082, 7.614, 18.803], [3.53, 9.941, 24.119], [1.774, 7.507, 20.964], [0.031, 9.943, 24.117], [5.265, 5.387, 17.392], [3.529, 0.907, 22.727], [8.78, 5.84, 24.544], [5.275, 5.839, 24.547], [7.033, 8.684, 22.542], [5.136, 0.963, 19.066], [0.029, 6.159, 22.725], [1.979, 0.89, 18.998], [6.671, 0.016, 19.795], [1.778, 5.839, 24.54], [3.529, 6.16, 22.724], [1.776, 3.4, 24.48], [7.029, 6.16, 22.732], [5.229, 2.237, 20.885], [3.523, 3.429, 22.53], [0.027, 4.688, 24.109], [6.355, 2.613, 18.424], [0.029, 8.68, 22.539], [10.15, 7.562, 18.418], [0.104, 3.431, 20.175], [3.525, 4.689, 24.111], [5.278, 2.025, 23.018], [7.33, 5.17, 19.511], [5.874, 9.791, 13.748], [7.031, 9.942, 24.123], [9.932, 4.554, 18.645], [1.778, 2.024, 23.011], [7.345, 8.765, 20.426], [1.782, 8.65, 24.488], [8.778, 3.401, 24.483], [0.024, 3.43, 22.526], [5.8, 10.073, 15.875], [8.736, 6.172, 18.36], [3.378, 8.574, 20.405], [3.558, 10.095, 15.127], [7.027, 3.434, 22.532], [7.029, 0.91, 22.733], [8.781, 8.652, 24.496], [8.236, 6.355, 16.505], [5.504, 1.667, 15.647], [7.027, 4.69, 24.116], [6.83, 3.474, 20.342], [5.496, 6.329, 19.135], [8.829, 7.322, 20.9], [8.784, 0.593, 24.544], [0.014, 8.357, 20.205], [7.665, 10.152, 16.475], [4.971, 4.774, 20.327], [3.777, 7.373, 18.889], [3.474, 2.41, 18.688], [3.538, 8.683, 22.537], [1.552, 9.476, 19.322], [8.78, 7.279, 23.024], [4.859, 5.752, 14.032], [3.126, 8.117, 16.786], [10.22, 3.272, 14.677], [9.266, 8.44, 15.714], [6.774, 4.218, 15.478], [5.417, 8.019, 15.805], [5.344, 7.748, 20.872], [1.783, 4.565, 20.077], [2.219, 7.324, 10.397], [6.315, 6.224, 15.831], [5.88, 5.63, 12.358], [9.39, 6.88, 11.234], [8.535, 0.916, 18.4], [1.674, 7.875, 13.865], [1.26, 3.427, 16.718], [5.421, 1.703, 13.161], [2.53, 6.46, 15.014], [9.13, 9.776, 20.064], [8.312, 4.034, 14.261], [0.469, 7.85, 10.202], [7.703, 2.568, 13.172], [4.766, 10.202, 17.623], [4.758, 8.028, 13.923], [0.932, 0.58, 10.862]]}, "structure_after_r2SCAN": {"cell_angstrom": [10.5, 10.5, 30.0], "elements": "O O O O O Si O Si O O O O Si O Si O Si O Si O O O O Si O Si Si Si O Si O O O Si O Si Si O Si Si O O Si O O Si O Si O O O O O O O Si Si O O O O Si O O O O O O Si O O Si O Hf O O O O Hf Hf O O Hf O O Hf O O Hf O Hf O O O O O Hf O Hf O O O O O O O Hf O O O Hf Hf Hf O O Hf O Hf Hf O O O Hf Hf Hf O O O O O O Hf Hf Hf O O Hf O O O O O O Hf O Sr O Sr O O O O O Mg Mg O Sr Mg Sr Sr O O Mg Mg O O Mg Sr", "tags": "000101110101011001100000000101101110000000101101110011000101111110111101122221211211221121212222121122221221211221121212221111222112111211111212111111111111111111111111", "positions_angstrom": [[1.98, 3.914, 8.213], [7.871, 2.614, 8.331], [5.545, 5.747, 6.835], [4.67, 7.354, 10.333], [4.013, 0.08, 6.254], [0.308, 2.163, 13.552], [2.936, 3.148, 10.602], [1.862, 3.979, 11.506], [9.98, 6.447, 5.453], [0.257, 8.709, 11.85], [4.756, 4.007, 8.602], [10.214, 6.931, 13.684], [0.583, 4.335, 8.942], [6.886, 8.846, 10.729], [3.291, 8.028, 10.853], [0.914, 9.46, 9.192], [7.845, 2.907, 6.716], [0.864, 2.841, 12.142], [4.087, 0.126, 9.378], [8.814, 4.104, 6.194], [8.344, 1.584, 5.88], [6.611, 7.559, 8.512], [1.002, 4.284, 5.799], [5.262, 9.753, 6.871], [1.362, 9.98, 6.678], [8.335, 0.04, 6.402], [10.143, 5.045, 6.293], [8.353, 1.343, 12.239], [5.351, 8.254, 6.247], [6.836, 9.004, 12.427], [9.809, 1.009, 12.934], [2.798, 0.661, 8.506], [6.84, 6.066, 10.499], [9.598, 7.77, 12.489], [1.572, 1.266, 14.048], [9.176, 7.733, 6.091], [5.084, 4.227, 7.033], [10.095, 8.07, 7.388], [2.203, 3.553, 6.625], [0.196, 9.522, 7.744], [6.27, 3.27, 6.465], [4.989, 9.603, 8.458], [1.921, 0.023, 15.097], [9.394, 0.018, 7.658], [8.766, 1.63, 10.669], [4.512, 3.192, 10.038], [2.123, 1.965, 6.32], [3.205, 5.155, 14.207], [6.153, 7.474, 12.605], [5.341, 3.746, 11.279], [6.756, 10.362, 6.742], [8.835, 9.25, 5.474], [3.319, 3.849, 15.207], [1.686, 0.676, 16.585], [10.26, 2.956, 9.115], [2.582, 0.539, 6.907], [6.294, 7.138, 6.964], [3.478, 9.743, 10.605], [7.734, 7.048, 6.284], [3.085, 7.959, 12.456], [8.592, 4.285, 10.341], [8.202, 5.562, 11.223], [7.825, 5.242, 12.725], [2.514, 4.765, 12.733], [4.795, 1.523, 9.89], [10.331, 5.324, 7.896], [7.315, 0.17, 12.16], [0.956, 4.853, 10.444], [8.758, 2.853, 9.645], [0.962, 9.209, 14.954], [3.7, 4.014, 6.216], [6.239, 7.533, 10.075], [-0.019, 1.907, 18.334], [1.414, 7.154, 22.592], [4.911, 0.471, 24.12], [-0.337, 0.784, 22.294], [4.91, 3.278, 24.058], [1.442, 1.965, 20.441], [8.414, 1.904, 22.587], [5.151, 3.297, 16.236], [3.308, -0.074, 19.683], [1.411, 0.471, 24.115], [3.057, 3.416, 20.014], [8.325, 2.488, 20.27], [4.915, 8.531, 24.066], [4.915, 7.155, 22.597], [8.346, 8.603, 13.071], [6.727, 7.502, 18.395], [3.164, 9.82, 23.692], [1.41, 7.37, 20.545], [-0.335, 9.822, 23.69], [4.994, 5.255, 17.055], [3.163, 0.786, 22.3], [8.414, 5.719, 24.117], [4.909, 5.718, 24.12], [6.668, 8.563, 22.115], [4.805, 0.828, 18.684], [-0.337, 6.038, 22.298], [1.646, 0.77, 18.6], [6.347, -0.063, 19.449], [1.412, 5.718, 24.113], [3.163, 6.038, 22.297], [1.41, 3.278, 24.053], [6.663, 6.039, 22.305], [4.863, 2.113, 20.476], [3.157, 3.308, 22.103], [-0.339, 4.567, 23.682], [6.055, 2.489, 18.073], [-0.337, 8.558, 22.112], [9.835, 7.426, 18.009], [-0.246, 3.282, 19.794], [3.16, 4.568, 23.684], [4.912, 1.904, 22.591], [6.977, 5.068, 19.191], [5.698, 9.682, 13.499], [6.665, 9.821, 23.696], [9.538, 4.424, 18.312], [1.412, 1.903, 22.584], [6.994, 8.664, 20.002], [1.417, 8.529, 24.061], [8.412, 3.28, 24.056], [-0.342, 3.309, 22.099], [5.591, 9.915, 15.604], [8.384, 6.055, 18.04], [3.014, 8.445, 19.992], [3.391, 9.954, 14.817], [6.662, 3.312, 22.105], [6.664, 0.789, 22.306], [8.415, 8.53, 24.069], [7.977, 6.167, 16.165], [5.268, 1.505, 15.408], [6.662, 4.569, 23.689], [6.483, 3.356, 19.958], [5.153, 6.21, 18.775], [8.482, 7.194, 20.458], [8.418, 0.472, 24.117], [-0.331, 8.247, 19.788], [7.458, 10.01, 16.189], [4.625, 4.648, 19.96], [3.394, 7.181, 18.532], [3.165, 2.287, 18.28], [3.172, 8.562, 22.11], [1.205, 9.356, 18.918], [8.415, 7.157, 22.597], [4.691, 5.692, 13.867], [2.894, 8.066, 16.468], [10.158, 3.184, 14.595], [9.126, 8.31, 15.564], [6.541, 4.031, 15.186], [5.197, 7.892, 15.538], [4.99, 7.645, 20.461], [1.464, 4.367, 19.423], [2.188, 7.279, 10.033], [6.064, 6.088, 15.509], [5.796, 5.508, 12.256], [9.293, 6.803, 11.114], [8.216, 0.874, 18.02], [1.49, 7.748, 13.598], [1.104, 3.63, 16.65], [5.385, 1.666, 12.96], [2.323, 6.346, 14.842], [8.785, 9.655, 19.633], [8.23, 3.991, 14.172], [0.408, 7.759, 10.081], [7.676, 2.54, 13.006], [4.508, 9.982, 17.322], [4.615, 7.908, 13.657], [1.008, 0.411, 11.001]]}, "run_times": ["melt and quench of 2 cells with the learned potential PET-MAD, 64 runs (168 atoms): 3,238 to 5,884 s each on 4 vCPUs (AMD EPYC, Intel Xeon).", "r²SCAN relaxation, 128 runs (168 atoms): 125 to 979 s each on 16 vCPUs (AMD EPYC, Intel Xeon).", "HSE06 single point, 4 runs (168 atoms): 448 to 914 s each on 16 vCPUs (AMD EPYC, Intel Xeon)."]}